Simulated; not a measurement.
{"formula": "SrCo3O6", "space_group": "C2/m", "property": "band gap and magnetic moments under pressure", "method": {"name": "r²SCAN+U (U = 2.3 eV on Co), from cells of slightly less and more volume with the shape and atoms relaxed, at 0 K", "program": "dft", "known_error": "In our tests of r²SCAN on nine mostly stiff crystals without moments, the gap's dE/d ln V was on average 1.0 eV from the measured one and its dE/dP 7 meV per GPa, though a soft crystal's error per GPa can be many times that, and those tests say nothing of a magnet's slopes."}, "notes": ["The remaining notes are on the crystal's structure and ground state.", "In our tests on oxides, the gap in r²SCAN with a U missed measured ones by 0.5 eV on average, and was about as often too wide as too narrow.", "r²SCAN+U can choose the wrong magnetic order, or give one to a crystal that really has none."], "structure": {"cell": {"a": 4.88, "b": 8.425, "c": 5.983, "beta": 104.58}, "sites": [["Sr", "2a", 0, 0, 0], ["Co", "2d", 0, 0.5, 0.5], ["Co", "4h", 0, 0.1675, 0.5], ["O", "4i", 0.2223, 0, 0.6682], ["O", "8j", 0.2179, 0.3355, 0.6702]], "relaxed_in": "r²SCAN+U (U = 2.3 eV on Co)", "starting_structure": "a calculated one, made by putting other elements into a structure from the Materials Project or the Crystallography Open Database and relaxing it with the learned potential PET-OMat"}, "values": {"gap_slope_with_pressure_meV_per_GPa": -18.9, "gap_slope_with_log_volume_eV": 2.24, "least_direct_gap_slope_with_log_volume_eV": 2.02, "log_moment_slope_with_log_volume": 2.14, "hydrostatic_bulk_modulus_GPa": 119}, "ground_state": {"method": "r²SCAN+U", "program": "dft", "energy_above_hull_meV_per_atom": 0, "band_gap_eV": 1.65, "magnetic_order": "antiferromagnetic"}, "notes_on_the_results": {"notes": ["With 2% less and more volume (steps of 0.02 in ln V), and the shape and atoms relaxed, in the same magnetic order, the pressure changes by +2.48 and −2.26 GPa, which is a bulk modulus of 119 GPa. Each 1% of volume changes a by 0.24%, b by 0.24% and c by 0.51%, and the angles too.", "The r²SCAN+U gap changes by −45 meV when squeezed and by +45 meV when stretched, so dE/d ln V is 2.24 eV and dE/dP is −18.9 meV per GPa.", "The least direct gap changes by −40 meV when squeezed and by +40 meV when stretched, so its dE/d ln V is 2.02 eV and its dE/dP is −17.0 meV per GPa.", "The integral of the spin density's size, which is 0.18 μB per atom, changes by −3.86% when squeezed and by +4.70% when stretched, so d ln m/d ln V is 2.14."]}, "run_times": {"this_property": ["r²SCAN+U relaxation in a fixed cell, 9 runs (20 atoms, 180 k-points, spin-polarised): from 53 s (2 steps) to 1.7 min (5 steps) on 16 vCPUs (AMD EPYC), summing to 11 min.", "r²SCAN+U single point with band energies, 3 runs (20 atoms, 180 k-points, bands at 103 k-points, spin-polarised): 41 to 63 s each on 16 vCPUs (AMD EPYC), summing to 2.5 min.", "Together these used 3.6 vCPU-hours."]}}